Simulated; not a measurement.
{"formula": "Sc5MgBi3", "space_group": "P6_3/mcm", "property": "magnetic ground state among collinear orders", "method": {"name": "r²SCAN", "program": "dft", "known_error": "On metals with no moment on V to Ni or in an f shell in our tests, it told rightly whether a magnet has a net moment or is an antiferromagnet in 4 of 7, gave moments to 7 of 18 that have no magnetic order, and made weak magnets' moments several times too large. Its competing phases and elements may have used any of our builds. Put on one zero, their energies agreed within 0.13 meV per atom in nine of ten, but about one magnetic run in fifty ended in another state."}, "notes": ["The moments are spins alone, and a site's is that within a sphere whose radius is about 0.4 of its atom's shortest bond.", "A label such as Sc1 counts that element's sites, in the structure's order.", "The values with spin–orbit coupling rest on a further run, with no atom moved and the spins started along c. All the others leave it out.", "r²SCAN can give a metal moments that are too large, or that the real one lacks, and can choose the wrong order."], "caution": "Some of these results are doubtful; see the notes after them.", "values": {"magnetic_order": "ferromagnetic", "kind_of_order_is_decided_in_this_method": true, "net_moment_μB_per_formula_unit": 4.21, "magnetisation_T": 0.23, "site_moments_μB": {"Sc1": 0.7, "Sc2": 0.41, "Mg": 0.12, "Bi": -0.06}, "spin_polarisation_at_fermi_level_percent": -13, "with_spin_orbit": {"sizes_of_spin_moments_μB": {"Sc": {"from": 0.4, "to": 0.68}}, "net_spin_moment_μB_per_formula_unit": 4.1}, "without_it_on_the_same_k_points": {"sizes_of_spin_moments_μB": {"Sc": {"from": 0.39, "to": 0.67}}, "net_spin_moment_μB_per_formula_unit": 4.02}, "list_of_orders": [{"order": "parallel spins", "energy_meV_per_magnetic_atom": 0}, {"order": "spins opposed in none of the Sc1–Sc1 pairs at 3.07 Å and all at 5.17 Å (0.5 μB on only 2/5 of the Sc)", "energy_meV_per_magnetic_atom": 12.4}, {"order": "spins opposed in half of the Sc1–Sc1 pairs at 3.07 Å and none at 5.17 Å (0.3 μB on only 7/10 of the Sc)", "energy_meV_per_magnetic_atom": 22}, {"order": "no moments", "energy_meV_per_magnetic_atom": 32}]}, "structure": {"cell": {"a": 8.948, "c": 6.148}, "sites": [["Sc", "4d", "1/3", "2/3", 0], ["Sc", "6g", 0.2844, 0, 0.25], ["Mg", "2b", 0, 0, 0], ["Bi", "6g", 0.6259, 0, 0.25]], "relaxed_in": "r²SCAN", "starting_structure": "a calculated one from the Alexandria database"}, "ground_state": {"method": "r²SCAN", "program": "dft", "energy_above_hull_meV_per_atom": 109}, "notes_on_the_results": {"notes": ["By their coarse meshes of k-points, the list's energies can be several meV off.", "The polarisation is averaged over about 0.1 eV, and is negative since it favours the minority spin.", "This is the lowest state found from ten collinear starts. The list's distances and energies, per Sc, are from rougher runs with fewer k-points, on the structure relaxed from parallel spins. With the two compared states relaxed and with the full k-points, the best other state lies 11.2 meV per Sc higher."]}}